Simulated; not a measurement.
{"formula": "LiFePO4", "space_group": "Pnma", "property": "band gap", "method": {"name": "HSE06, without phonons or spin–orbit coupling", "program": "dft", "known_error": "In our tests on 44 magnetic insulators of 3d metals, HSE06 missed the measured gap, mostly an edge of absorption, by 0.7 eV on average, and was usually too wide."}, "notes": ["Excitations within a partly filled d shell can absorb light far below this gap.", "Coordinates of k are in the reciprocal axes of the conventional cell.", "The remaining notes are on the crystal's structure and ground state.", "r²SCAN+U can choose the wrong magnetic order, or give one to a crystal that really has none."], "structure": {"cell": {"a": 10.318, "b": 6.01, "c": 4.688}, "sites": [["Li", "4a", 0, 0, 0], ["Fe", "4c", 0.2186, 0.25, 0.4717], ["P", "4c", 0.4063, 0.25, 0.9169], ["O", "4c", 0.044, 0.25, 0.7102], ["O", "4c", 0.4051, 0.25, 0.2419], ["O", "8d", 0.1651, 0.5462, 0.2844]], "relaxed_in": "r²SCAN+U (U = 2.5 eV on Fe)", "starting_structure": "a measured one from the Crystallography Open Database"}, "values": {"band_gap_eV": 4.14, "gap_type": "indirect", "valence_top_at": "zone-boundary point k = (0, 0.5, 0.5)", "conduction_bottom_at": "Γ", "least_direct_gap_eV": 4.18, "least_direct_gap_at": "Γ", "sizes_of_the_largest_moments_within_atomic_spheres_μB": {"Fe": 3.46}}, "measured": ["Measured: ordered moment 3.93 μB (olivine, single crystal, for Fe, 10 K, single-crystal neutron diffraction).", "Measured: ordered moment 4.09 μB (olivine, orthorhombic, for Fe, quoted from earlier work)."], "ground_state": {"method": "r²SCAN+U", "program": "dft", "energy_above_hull_meV_per_atom": 0, "band_gap_eV": 3.43, "magnetic_order": "antiferromagnetic"}, "run_times": {"this_property": ["HSE06 single point with band energies (28 atoms, 16 k-points, bands at 4 k-points, spin-polarised): 48 s on 16 vCPUs (AMD EPYC)."]}}